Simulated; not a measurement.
{"formula": "TbMn2Ge2", "space_group": "I4/mmm", "property": "magnetic ground state among collinear orders", "method": {"name": "r²SCAN", "program": "our DFT code", "known_error": "On metals of V to Ni other than oxides and halides in our tests, it told rightly whether a magnet has a net moment or is an antiferromagnet in 82 of 96, made strong magnets' net moments 14% too large on average, and gave moments to 13 of 22 that have no magnetic order. Its competing phases and elements may have used one too. Put on one zero, their energies agreed within 0.13 meV per atom in nine of ten, but about one magnetic run in fifty ended in another state."}, "notes": ["The moments are spins alone, and a site's is that within a sphere whose radius is about 0.4 of its atom's shortest bond.", "Tb is calculated as trivalent, with its 4f electrons held in the core, so their moment and levels are left out. Its PAW file is pslibrary's, regenerated with an added f projector that was set by agreement with VASP.", "r²SCAN can give a metal moments that are too large, or that the real one lacks, and can choose the wrong order.", "r²SCAN's large moments on Mn made several metals' volumes over 5% too large in our tests."], "caution": "Some of these results are doubtful; see the notes after them.", "values": {"magnetic_order_without_4f_moments": "antiferromagnetic", "kind_of_order_is_decided_in_this_method": true, "net_moment_without_4f_moments_μB_per_formula_unit": 0.0, "site_moments_without_4f_moments_μB": {"Mn": [3.53, -3.53]}, "list_of_orders": [{"order": "the ground state's order (spins opposed in all of the Mn–Mn pairs at 2.89 Å and half at 5.49 Å)", "energy_meV_per_magnetic_atom": -49}, {"order": "spins opposed in all of the Mn–Mn pairs at 2.89 Å and all at 5.49 Å", "energy_meV_per_magnetic_atom": -44}, {"order": "spins opposed in half of the Mn–Mn pairs at 2.89 Å and half at 5.49 Å", "energy_meV_per_magnetic_atom": -28}, {"order": "spins opposed in all of the Mn–Mn pairs at 2.89 Å and none at 5.49 Å", "energy_meV_per_magnetic_atom": -23}, {"order": "parallel spins", "energy_meV_per_magnetic_atom": 0}]}, "structure": {"cell": {"a": 4.081, "c": 10.872}, "sites": [["Tb", "2a", 0, 0, 0], ["Mn", "4d", 0, 0.5, 0.25], ["Ge", "4e", 0, 0, 0.3843]], "relaxed_in": "r²SCAN", "starting_structure": "a calculated one from the Materials Project"}, "measured": ["The measured magnetic order is ferrimagnetic, collinear, with the Tb moments opposite to the Mn moments, by neutron diffraction (quoted by Huang et al., Scientific Reports, 2022). The calculation holds the 4f electrons of Tb in the core, and so leaves out their moments. Where those moments order, they can change the other spins' order too, so the calculated order may be one that the real crystal has only when it is warmer.", "A real order can be non-collinear, or repeat over a longer distance than any of the few arrangements that are calculated."], "ground_state": {"method": "r²SCAN", "program": "our DFT code", "energy_above_hull_meV_per_atom": 0}, "notes_on_the_results": {"notes": ["By their coarse meshes of k-points, the list's energies can be several meV off.", "Spins are opposed in all of the Mn–Mn pairs at 2.89 Å and in none at 4.08 Å.", "This is the lowest state found from nine collinear starts. The list's distances and energies, per Mn, are from rougher runs with fewer k-points, on the structure relaxed from parallel spins. With the two compared states relaxed and with the full k-points, this state lies 59 meV per Mn below parallel spins. The list leaves out further states, from +3.8 up.", "In its magnetic order, a distortion shifts atoms by up to 0.03 Å, which is averaged out in the structure that is given."]}}